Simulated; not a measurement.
{"formula": "Y3Rh2Sn7", "space_group": "Cmmm", "property": "Mössbauer parameters", "of": {"nucleus": "119Sn"}, "method": {"name": "r²SCAN", "program": "dft", "known_error": "In our tests its isomer shifts missed 27 measured ones by 0.12 mm/s on average, and its splittings were typically a quarter off, and too large for tin(II)."}, "notes": ["The parameters are for atoms at rest. Velocities are for the γ ray of 23.87 keV. The splitting has the sign of eQVzz, for the excited level's tabulated quadrupole moment Q of −132 mb (Stone, IAEA, INDC(NDS)-0833, 2021). A site's number counts its element's sites in the structure's order.", "The isomer shift is against CaSnO₃ or SnO₂, from the density at the nucleus by a straight line that is fitted to the measured shifts of 27 sites. How well it ranks similar crystals hasn't been tested.", "Spin–orbit coupling is left out, which can move the gradients at and beside Sn. In our tests it moved some heavy elements' by next to nothing, and Bi's in Bi₂Se₃ by over half."], "structure": {"cell": {"a": 4.649, "b": 27.768, "c": 4.484}, "sites": [["Y", "2a", 0, 0, 0], ["Y", "4j", 0, 0.3184, 0.5], ["Rh", "4i", 0, 0.1302, 0], ["Sn", "2c", 0.5, 0, 0.5], ["Sn", "4i", 0, 0.2211, 0], ["Sn", "4i", 0, 0.4117, 0], ["Sn", "4j", 0, 0.0851, 0.5]], "relaxed_in": "r²SCAN", "starting_structure": "a calculated one from the Alexandria database"}, "values": {"sites": {"Sn1": {"isomer_shift_mm_per_s": 2.3, "quadrupole_splitting_mm_per_s": -0.99, "Vzz_1e21_V_per_m2": 11.8, "asymmetry": 0.29, "Vzz_axis": "along b"}, "Sn2": {"isomer_shift_mm_per_s": 1.82, "quadrupole_splitting_mm_per_s": -1.19, "Vzz_1e21_V_per_m2": 13.3, "asymmetry": 0.71, "Vzz_axis": "along a"}, "Sn3": {"isomer_shift_mm_per_s": 1.95, "quadrupole_splitting_mm_per_s": -1.49, "Vzz_1e21_V_per_m2": 17.4, "asymmetry": 0.44, "Vzz_axis": "along c"}, "Sn4": {"isomer_shift_mm_per_s": 2.04, "quadrupole_splitting_mm_per_s": -2.09, "Vzz_1e21_V_per_m2": 25.1, "asymmetry": 0.19, "Vzz_axis": "along a"}}, "mean_isomer_shift_mm_per_s": 1.99}, "ground_state": {"method": "r²SCAN", "program": "dft", "energy_above_hull_meV_per_atom": 87, "magnetic_order": "none"}, "notes_on_the_results": {"notes": ["By Löwdin's projections, Sn2's valence shell holds 1.35 s and 2.97 p electrons, of which the p orbital along the axis of Vzz holds 0.86 electrons, and the two across it 1.05 each on average; Sn3's valence shell holds 1.40 s and 2.72 p electrons, of which the p orbital along the axis of Vzz holds 0.81 electrons, and the two across it 0.95 each on average; Sn4's valence shell holds 1.41 s and 2.66 p electrons, of which the p orbital along the axis of Vzz holds 0.74 electrons, and the two across it 0.96 each on average. These counts move charge from anions to cations, so they compare only between sites with like neighbours, and to about 0.03 electron. In our tests such counts followed large changes of a gradient, but not always those of about 10%. In a few test crystals an s electron was worth about +3.6 mm/s of shift, and a p electron −0.4."]}, "run_times": {"this_property": ["r²SCAN single point with electric field gradients, 2 runs (12 atoms): 15 s (630 k-points) and 20 s (324 k-points) on 16 vCPUs (Intel Xeon).", "r²SCAN single point (12 atoms, 324 k-points): 20 s on 16 vCPUs (Intel Xeon).", "Together these used 15 vCPU-minutes."]}}